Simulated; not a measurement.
{"formula": "K2GeAs2", "space_group": "Ibam", "property": "point defect", "of": {"defect": "interstitial As"}, "method": {"name": "r²SCAN+rVV10 supercell at one k-point, searched from several starting structures in PBEsol, corrected for its size, and set against HSE06's band edges", "program": "VASP 6.6.1, with our DFT code for the band edges and the permittivity, and pydefect 0.10.1 for the correction", "known_error": "This sort of defect wasn't checked systematically, but donors' levels deeper than 0.1 eV were 0.4 eV from measured ones on average, and anion vacancies' 0.6 eV, and localised holes were up to 0.8 eV too deep; formation energies were 0.5 eV off for Schottky and Frenkel pairs, nearly all in halides, and a like calculation of neutral oxygen vacancies was 0.8 eV off."}, "notes": ["Charges from +3 to −3 were calculated, in a supercell of 50 atoms whose images lie 12.3 Å apart. There, at one mean-value k-point, away from Γ, VASP relaxed 22 defect structures with PBEsol, and then, with r²SCAN+rVV10, the best at each charge that the defect held. A relaxation stops, often at its first step in the second functional, once it is predicted to gain under 4 meV more in the first or 8 meV in the second, and that gain is counted. One that runs out of steps may have up to 50 meV left. The size correction (after Kumagai and Oba) uses a static permittivity of 7.2 to 16.5 by axis."], "caution": "Some of these results are doubtful; see the notes after them.", "values": {"host_band_gap_eV": 1.57, "stable_charges": [1, 0, -1], "transition_levels": [{"charges": "+1/0", "above_valence_band_eV": null, "below_conduction_band_eV": null}, {"charges": "0/-1", "above_valence_band_eV": 0.86, "below_conduction_band_eV": 0.72, "kind": "hole localised at the defect"}], "formation_energy_with_fermi_level_at_valence_band_top_eV": {"+3": 1.73, "+2": 1.25, "+1": 0.9, "0": 1.05, "-1": 1.91}, "formation_energy_with_fermi_level_in_mid_gap_eV": 1.05, "growth_for_these_energies": {"favours_the_defect": "most", "chemical_potentials_from_elements_at_0_K_eV": {"As": -0.23}, "in_equilibrium_with": ["solid K₂Ge₃As₃", "solid K₂As₃ (structure by analogy)"]}, "opposite_growth": {"chemical_potentials_from_elements_at_0_K_eV": {"As": -0.71}, "in_equilibrium_with": ["elemental Ge", "solid K₅GeAs₃ from OQMD"], "adds_to_formation_energy_eV": 0.48}, "unpaired_electrons": {"+1": 0, "0": 1, "-1": 0}}, "structure": {"cell": {"a": 6.957, "b": 13.291, "c": 6.528}, "sites": [["K", "8j", 0.1662, 0.3575, 0], ["Ge", "4a", 0, 0, 0.25], ["As", "8j", 0.1736, 0.1039, 0]], "relaxed_in": "r²SCAN+rVV10", "starting_structure": "a measured one from the Crystallography Open Database"}, "ground_state": {"method": "r²SCAN+rVV10", "program": "our DFT code", "energy_above_hull_meV_per_atom": 0, "magnetic_order": "none"}, "notes_on_the_results": {"notes": ["Aligned by the mean electrostatic potential, HSE06's valence-band top lies 0.23 eV below r²SCAN+rVV10's, and its conduction-band bottom 0.26 eV above r²SCAN+rVV10's, whose gap is 1.09 eV with the supercell's settings. Unless it is said below, a deep level stays put while those edges move, so its depth changes by that edge's shift.", "The level (+1/0) isn't settled, since if the localised hole comes out too deep, it comes out too near the valence band. The crossing (+1/−1) doesn't depend on that, and lies 0.50 eV above the valence-band top. At the level (0/−1) the hole is localised on and around one As (one with 1 Ge and 4 K neighbours). Its energy is taken from the orbital that it empties, in the distorted cell with that orbital filled, since r²SCAN would spread it out, and moves with the valence-band top from r²SCAN to HSE06. In our tests holes that spread this far over their neighbours came out 0.2 to 0.3 eV too deep in a cell of the usual size.", "At a charge of −1, it has 1 Ge at 2.35 Å, 1 As at 2.37 Å and 3 K at 3.05 to 3.26 Å, and 2 As atoms have moved 0.7 to 0.9 Å away from it. At a charge of +1, it has 2 As at 2.51 to 2.56 Å, and one K atom has moved 0.8 Å away from it. At a charge of 0 the defect has the localised hole. 30% of its orbital is on one As, with 28% in all on two more As nearby. The first As's bond to Ge, of 2.40 Å, lengthens by 0.03 Å, and its 4 bonds to K, of 3.10 to 3.62 Å, change by between −0.03 and +0.11 Å.", "From its element at 0 K, whatever else that would form, it costs 0.23 eV less.", "The following capture's numbers are only for information, and aren't settled, since the carrier is loosely trapped, and in GaN such a one's emission came out 0.8 eV too low. At a charge of 0 the defect can capture an electron from the conduction-band bottom, which frees 0.72 eV. The atoms then move, by 2.8 amu^½ Å in mass-weighted distance, and give 0.26 eV to phonons, so the emission peaks at 0.45 eV. Of that relaxation, 0.09 eV is the correction for the cell's size, mostly for the ions' polarisation beyond it. The motion and its forces are only those within the cell. By the forces that set off that motion, the phonons' mean energy is 22 meV, and so the Huang–Rhys factor is 12. That makes the band 0.18 eV wide at half its height in the cold, and 0.28 eV at 300 K. The two states' parabolas cross 0.20 eV up, which is the classical barrier to capture without light. Any error in HSE06's gap passes into these energies.", "These numbers aren't settled, and are only for information. Counted from the valence-band top, the runs put the level (+1/0) at 0.15 eV.", "At a charge of +3 and +2, where it isn't stable, the last carriers may be the band's own, which only so small a cell holds near the defect. The size correction reaches 1.5 eV, so the energy at a charge of +3 is less sure. Only its likeliest places were calculated, so a lower one may have been missed. Only the nearest neighbours are listed, so longer bonds may be left out.", "The remaining notes are on the crystal's structure and ground state.", "At its size, the gap in r²SCAN+rVV10 is typically 20 to 40% too narrow, by our tests, and can be under half the real one."]}, "run_times": {"this_property": ["Our DFT code, r²SCAN single point, 2 runs (10 atoms): 6 s (32 k-points) and 16 s (128 k-points) on 4 vCPUs (AMD EPYC).", "Our DFT code, r²SCAN single point with band energies, 3 runs (10 atoms, 32 k-points): from 12 s (bands at 17 k-points) to 22 s (bands at 61 k-points) on 4 vCPUs (AMD EPYC), summing to 46 s.", "Our DFT code, HSE06 single point with band energies (10 atoms, 48 k-points, bands at 2 k-points): 22 min on 16 vCPUs (Intel Xeon).", "Our DFT code, r²SCAN single point with band energies (10 atoms, 75 k-points, bands at 4 k-points): 14 s on 4 vCPUs (Intel Xeon).", "Our DFT code, r²SCAN DFPT Γ-point phonons, permittivity and Born charges with their ground state (10 atoms, 75 k-points, further k-points of its own for the field's response): 53 s on 16 vCPUs (Intel Xeon).", "pydefect, finite-size charge corrections, 29 runs: 2 to 3 s each on 4 vCPUs, summing to 61 s.", "Its runs, timed or not, include those on the perfect crystal, and any on an element, but not those behind its hull of competing phases."]}}